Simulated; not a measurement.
{"formula": "Ca2Au4SnGe3", "space_group": "P-4m2", "property": "orbital make-up of the electronic states", "method": {"name": "r²SCAN, with Löwdin's projections of the states", "program": "our DFT code", "known_error": "In our tests on 61 crystals, our DFT code and VASP agreed within 0.05 eV on a centre and 1 point on a share nine times in ten, but another choice of orbitals often changes a share by 10 to 60% of itself, and typically moves a centre by 0.1 eV, or by 0.3 for an early metal's d and 0.7 for a metal's p."}, "notes": ["Our DFT code projects the states on free atoms' orbitals, made orthogonal by Löwdin's method, and our own script averages over energy, so counts and shares are approximate.", "A shell's centre is the mean energy of the middle 80% of its filled states, over all its element's atoms, and its marks are the means around their 10% and 90% points. Its count includes its share of the bonds, so a formally empty shell has one too.", "Energies are from the Fermi level, and states are counted down to −12 eV, or −17 for Sn 5s, Sn 5p, Ge 4s and Ge 4p. A shell may have gaps between its marks, so its centre is a mean and needn't be a level. Weight in a distant band can pull a mark far out, and the centre too.", "Densities of states are of both spins, and are converged to about 5%, except beside narrow peaks and in dips. Those at the Fermi level are averaged over about 0.1 eV, so beside a steep edge they take in its tail.", "The rest of the states lies in shells that aren't named, such as most elements' outer s, or in no orbital, as between the atoms. Most metals' empty p shells aren't projected on, so their neighbours' counts and shares take in part of that weight.", "The empty d shell of Ca is projected on for the shares, and not for the counts.", "The d shell of Ca is wide enough to take in part of the neighbours' states, so its weight at the Fermi level can be too high.", "These states are calculated without spin–orbit coupling, which would split Au 5d and Sn 5p."], "values": {"filled_shells": {"Au 5d": {"electrons_per_atom": 9.6, "centre_eV": -5.16, "lower_mark_eV": -6.4, "upper_mark_eV": -3.5}, "Sn 5s": {"electrons_per_atom": 1.6, "centre_eV": -7.39, "lower_mark_eV": -10.8, "upper_mark_eV": -1.9}, "Sn 5p": {"electrons_per_atom": 2.9, "centre_eV": -3.53, "lower_mark_eV": -8.1, "upper_mark_eV": -0.6}, "Ge 4s": {"electrons_per_atom": 1.7, "centre_eV": -8.64, "lower_mark_eV": -10.8, "upper_mark_eV": -2.3}, "Ge 4p": {"electrons_per_atom": 3.3, "centre_eV": -3.35, "lower_mark_eV": -6.7, "upper_mark_eV": -0.5}}, "states_at_the_fermi_level_per_eV_per_atom": 0.35, "mean_states_per_eV_per_atom_in_ranges_from_the_fermi_level": {"−1.5 to 0 eV": 0.43, "−0.3 to 0 eV": 0.4, "0 to 0.3 eV": 0.33, "0 to 1.5 eV": 0.26}, "shares_at_the_fermi_level_percent": {"Ge 4p": 41, "Ca 3d": 15, "Au 5d": 13, "Sn 5p": 11, "Ge 4s": 5, "Sn 5s": 2, "the rest": 12}, "states_at_the_fermi_level_per_eV_per_atom_of_its_element": {"Ca 3d": 0.25, "Au 5d": 0.12, "Sn 5s": 0.08, "Sn 5p": 0.39, "Ge 4s": 0.059, "Ge 4p": 0.48}}, "structure": {"cell": {"a": 4.387, "c": 11.122}, "sites": [["Ca", "2g", 0, 0.5, 0.2297], ["Au", "1a", 0, 0, 0], ["Au", "1b", 0.5, 0.5, 0], ["Au", "2g", 0, 0.5, 0.6492], ["Sn", "1c", 0.5, 0.5, 0.5], ["Ge", "1d", 0, 0, 0.5], ["Ge", "2g", 0, 0.5, 0.8709]], "relaxed_in": "r²SCAN", "starting_structure": "a calculated one from the Alexandria database"}, "ground_state": {"method": "r²SCAN", "program": "our DFT code", "energy_above_hull_meV_per_atom": 48, "magnetic_order": "none"}, "notes_on_the_results": {"notes": ["Within 1.5 eV of the Fermi level the density of states, per eV and atom and averaged over about 0.1 eV, is highest (0.46) at −1.10 eV. Within 1.5 eV of the Fermi level it is lowest (0.15) at +1.25 eV."]}, "run_times": {"this_property": ["Our DFT code, r²SCAN single point with density of states, 2 runs (10 atoms, 256 k-points, 1,350-point k-mesh for the density of states): 37 s each on 16 vCPUs (AMD EPYC).", "Of these, the runs added for the analysis of the shells (methods run: r²SCAN) used 9.9 vCPU-minutes.", "Of these, the runs added for the analysis of the Fermi level (methods run: r²SCAN) used 9.9 vCPU-minutes.", "A calculation may also rest on runs that weren't added for it."]}}